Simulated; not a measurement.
{"material": "monolayer BiOBr on TiN(110)", "family": "contacts to monolayer semiconductors", "design": {"channel": "BiOBr", "contact": "TiN", "face": "(110)"}, "system": "monolayer BiOBr on TiN(110)", "channel": "BiOBr", "contact": "TiN", "contact_structure": "rock salt", "contact_face": "(110)", "method": "One unstrained sheet on a slab of the contact, relaxed in r²SCAN+rVV10 by our DFT code, with 0.1 eV of Gaussian smearing, from a structure that the learned potential PET-MAD had chosen and relaxed. The Fermi level and the electrostatic potential are from r²SCAN+rVV10 single points in our DFT code. The work of separation is from r²SCAN+rVV10 single points on the whole and its two parts, in our DFT code. The free sheet's HSE06 band edges, from our DFT code, with spin–orbit shifts from HSE06 runs with and without the coupling in our DFT code, are placed by the electrostatic potential at the sheet's innermost atoms. The values are the cells' weighted mean. The check against measurements used spin–orbit shifts from r²SCAN+rVV10 in VASP, and wasn't repeated with the shifts that are used here.", "check_against_measurements": {"summary": "Against published spectra of 18 monolayers on clean conductors (such as those of Bruix et al.), hole barriers were 0.20 eV off (root mean square, and 0.64 at worst), and the change from one channel to another 0.13 eV off, while three monolayer transistors' electron barriers (Xing et al. and Liu et al.) were 0.16 to 0.63 eV under the calculated ones. The change from one contact to another is much less sure: in those spectra it was 0.23 eV off, no better than predicting no change (0.20), and in devices, mostly of thicker flakes that were calculated as one sheet, it was 0.34 eV off against 0.42, a gain that rests on one laboratory's series, with only 5 of 14 large calculated changes measured at half their size or more. One more measured contact gave no result, as its relaxation didn't settle. A later comparison, with one spectrum each of MoSSe, WSSe, PtTe₂, phosphorene, arsenene and PbI₂ (such as that of Sakano et al.), was worse: their hole barriers were 0.38 eV off (0.73 for phosphorene), and a change of channel 0.41 eV, against 0.73 for predicting none. Beyond those, only the dichalcogenides of Mo and W, PtSe₂, InSe and GaSe were compared. The other properties, the metallic compounds and most of the other contacts weren't.", "properties": {"electron barrier": {"bar": "missed, with an error of 0.23 eV in a change of contact in spectra, against 0.20 for predicting no change, though it met the bar in devices and, over all the spectra, for a change of channel", "least_change_taken_as_resolved": "0.45 eV"}, "hole barrier": {"bar": "missed, with an error of 0.23 eV in a change of contact in spectra, against 0.20 for predicting no change, though it met the bar in devices and, over all the spectra, for a change of channel", "least_change_taken_as_resolved": "0.45 eV"}}, "failed": {"a barrier's change between two contacts, against spectra": "an error in a change of 0.23 eV, against a bar of 0.40 and 0.20 for predicting no change, though it beat that against devices"}}, "limits": "This is an ideal, clean and static contact to an undoped sheet, unlike a metal that is evaporated straight onto one. The free sheet's edges are moved rigidly, which leaves out the contact's screening of the gap and the mixing of their states. Barriers read from transistors can be far lower. Only pure Fe, Co and Ni have spin, and no charge density wave is looked for, though a contact's free top layer can relax into one. The sheet can shift one thin slab's work function by up to about 0.3 eV.", "caution": "Some of these results are doubtful; see the notes after them.", "definitions": "The electron barrier is the sheet's conduction edge less the Fermi level, and the hole barrier the Fermi level less its valence edge. The spacing is between the two facing planes of atoms. The work of separation parts the two without letting either relax.", "free_sheet": {"structure": "matlockite type", "lattice_A": [3.898, 3.898], "ionisation_energy_eV": 7.879, "electron_affinity_eV": 4.886}, "values": {"electron_barrier_eV": -0.822, "hole_barrier_eV": 3.816, "work_function_of_slab_underside_eV": 3.079, "vacuum_level_change_on_adding_sheet_eV": 1.081, "rigid_work_of_separation_J_per_m2": 1.087, "spacing_between_outer_planes_A": 2.528}, "cells": [{"contact_thickness": "6 planes", "contact_strains": [0.0317, -0.0273], "area_A2": 75.99, "weight": 0.5, "values": {"electron_barrier_eV": -0.826, "hole_barrier_eV": 3.82, "work_function_of_slab_underside_eV": 3.022, "vacuum_level_change_on_adding_sheet_eV": 1.133, "rigid_work_of_separation_J_per_m2": 1.071, "spacing_between_outer_planes_A": 2.537}, "largest_force_eV_per_A": 0.037, "structure_from_learned_potential": {"cell_A": [[3.898, 7.797, 0.0], [-7.797, 3.898, 0.0], [0.0, 0.0, 29.927]], "symbols": ["Bi", "Br", "Bi", "O", "O", "Br", "Bi", "Br", "Bi", "O", "O", "Br", "Bi", "Br", "Bi", "O", "O", "Br", "Bi", "Br", "Bi", "O", "O", "Br", "Bi", "Br", "Bi", "O", "O", "Br", "Ti", "Ti", "Ti", "Ti", "Ti", "Ti", "N", "N", "N", "N", "N", "N", "Ti", "Ti", "Ti", "Ti", "Ti", "Ti", "N", "N", "N", "N", "N", "N", "Ti", "Ti", "Ti", "Ti", "Ti", "Ti", "N", "N", "N", "N", "N", "N", "Ti", "Ti", "Ti", "Ti", "Ti", "Ti", "N", "N", "N", "N", "N", "N", "Ti", "Ti", "Ti", "Ti", "Ti", "Ti", "N", "N", "N", "N", "N", "N", "Ti", "Ti", "Ti", "Ti", "Ti", "Ti", "N", "N", "N", "N", "N", "N"], "positions_A": [[-4.208, 10.383, 21.316], [-2.278, 12.364, 22.92], [-2.281, 12.409, 18.853], [-4.191, 12.346, 20.064], [-2.258, 10.404, 19.995], [-3.952, 10.737, 16.97], [-4.228, 14.311, 21.374], [-2.294, 16.262, 22.917], [-2.328, 16.262, 18.854], [-4.264, 16.267, 20.059], [-2.264, 14.351, 20.078], [-4.227, 14.3, 17.34], [-0.348, 6.539, 21.314], [1.635, 8.438, 22.918], [1.67, 8.454, 18.857], [-0.345, 8.449, 20.001], [1.621, 6.506, 20.06], [-0.593, 6.164, 16.961], [-0.345, 10.408, 21.322], [1.62, 12.357, 22.927], [1.622, 12.309, 18.851], [-0.326, 12.361, 20.099], [1.607, 10.366, 20.078], [-0.095, 9.985, 16.681], [-0.31, 14.314, 21.319], [1.628, 16.261, 22.926], [1.622, 16.259, 18.801], [-0.308, 16.269, 19.996], [1.605, 14.312, 19.991], [-0.556, 14.718, 16.683], [1.973, 3.852, 14.349], [0.017, 0.019, 14.342], [-0.677, 5.172, 14.344], [-2.629, 1.345, 14.35], [-3.275, 6.496, 14.329], [-5.177, 2.598, 14.329], [-4.224, 4.549, 14.381], [-2.274, 8.449, 14.411], [0.964, 1.921, 14.419], [2.876, 5.775, 14.378], [-1.614, 3.284, 14.42], [0.374, 7.232, 14.377], [-3.578, 9.09, 13.078], [-5.526, 5.185, 13.059], [1.621, 6.499, 13.07], [-0.327, 2.599, 13.068], [-0.975, 7.805, 13.078], [-2.926, 3.913, 13.056], [-1.94, 5.85, 12.998], [-0.001, 9.754, 12.973], [-4.549, 7.137, 12.975], [-2.609, 11.04, 12.998], [0.646, 4.543, 13.014], [2.602, 8.449, 13.013], [-5.198, 2.599, 11.49], [-3.249, 6.497, 11.49], [0.0, 0.0, 11.49], [1.949, 3.898, 11.49], [-2.599, 1.3, 11.49], [-0.65, 5.198, 11.49], [0.325, 7.147, 11.464], [-1.624, 3.249, 11.464], [-2.274, 8.447, 11.464], [-4.223, 4.548, 11.464], [2.924, 5.848, 11.464], [0.975, 1.949, 11.464], [-2.924, 3.898, 9.945], [-0.975, 7.797, 9.945], [-5.523, 5.198, 9.945], [-3.574, 9.096, 9.945], [-0.325, 2.599, 9.945], [1.624, 6.497, 9.945], [-1.3, 0.65, 9.974], [0.65, 4.548, 9.974], [-3.898, 1.949, 9.974], [-1.949, 5.848, 9.974], [-6.497, 3.249, 9.974], [-4.548, 7.147, 9.974], [-0.65, 5.198, 8.378], [1.3, 9.096, 8.378], [-3.249, 6.497, 8.378], [-1.3, 10.396, 8.378], [1.949, 3.898, 8.378], [3.898, 7.797, 8.378], [0.975, 1.949, 8.451], [2.924, 5.848, 8.451], [-1.624, 3.249, 8.451], [0.325, 7.147, 8.451], [-4.223, 4.548, 8.451], [-2.274, 8.447, 8.451], [1.624, 6.497, 7.138], [-0.325, 2.599, 7.138], [-0.975, 7.797, 7.138], [-2.924, 3.898, 7.138], [-3.574, 9.096, 7.138], [-5.523, 5.198, 7.138], [-4.548, 7.147, 7.0], [-2.599, 11.046, 7.0], [0.65, 4.548, 7.0], [2.599, 8.447, 7.0], [-1.949, 5.848, 7.0], [0.0, 9.746, 7.0]]}, "structure_after_dft": {"cell_A": [[3.898, 7.797, 0.0], [-7.797, 3.898, 0.0], [0.0, 0.0, 29.927]], "symbols": ["Bi", "Br", "Bi", "O", "O", "Br", "Bi", "Br", "Bi", "O", "O", "Br", "Bi", "Br", "Bi", "O", "O", "Br", "Bi", "Br", "Bi", "O", "O", "Br", "Bi", "Br", "Bi", "O", "O", "Br", "Ti", "Ti", "Ti", "Ti", "Ti", "Ti", "N", "N", "N", "N", "N", "N", "Ti", "Ti", "Ti", "Ti", "Ti", "Ti", "N", "N", "N", "N", "N", "N", "Ti", "Ti", "Ti", "Ti", "Ti", "Ti", "N", "N", "N", "N", "N", "N", "Ti", "Ti", "Ti", "Ti", "Ti", "Ti", "N", "N", "N", "N", "N", "N", "Ti", "Ti", "Ti", "Ti", "Ti", "Ti", "N", "N", "N", "N", "N", "N", "Ti", "Ti", "Ti", "Ti", "Ti", "Ti", "N", "N", "N", "N", "N", "N"], "positions_A": [[-4.173, 10.412, 21.24], [-2.253, 12.394, 22.829], [-2.207, 12.403, 18.752], [-4.156, 12.369, 19.981], [-2.207, 10.427, 19.925], [-3.971, 10.719, 16.977], [-4.192, 14.324, 21.254], [-2.25, 16.3, 22.824], [-2.302, 16.291, 18.78], [-4.227, 16.283, 19.982], [-2.212, 14.361, 19.985], [-4.195, 14.326, 17.289], [-0.312, 6.543, 21.242], [1.656, 8.462, 22.823], [1.712, 8.464, 18.78], [-0.329, 8.452, 19.937], [1.656, 6.53, 20.003], [-0.522, 6.224, 16.983], [-0.301, 10.417, 21.253], [1.667, 12.355, 22.826], [1.62, 12.35, 18.75], [-0.296, 12.377, 20.052], [1.624, 10.391, 19.986], [-0.094, 10.05, 16.736], [-0.291, 14.334, 21.254], [1.652, 16.272, 22.839], [1.655, 16.27, 18.736], [-0.261, 16.301, 19.939], [1.618, 14.324, 19.928], [-0.513, 14.669, 16.744], [1.963, 3.862, 14.4], [0.02, 0.037, 14.407], [-0.667, 5.165, 14.407], [-2.609, 1.341, 14.398], [-3.265, 6.476, 14.389], [-5.181, 2.621, 14.391], [-4.222, 4.551, 14.412], [-2.271, 8.45, 14.434], [0.969, 1.922, 14.439], [2.886, 5.773, 14.394], [-1.615, 3.28, 14.439], [0.366, 7.226, 14.39], [-3.564, 9.105, 13.113], [-5.529, 5.177, 13.08], [1.626, 6.499, 13.122], [-0.323, 2.601, 13.104], [-0.982, 7.791, 13.112], [-2.915, 3.923, 13.08], [-1.934, 5.848, 13.036], [0.001, 9.756, 13.031], [-4.548, 7.141, 13.031], [-2.612, 11.048, 13.035], [0.647, 4.547, 13.044], [2.603, 8.451, 13.043], [-5.198, 2.599, 11.538], [-3.249, 6.497, 11.538], [0.0, 0.0, 11.538], [1.949, 3.898, 11.538], [-2.599, 1.3, 11.538], [-0.65, 5.198, 11.538], [0.325, 7.147, 11.508], [-1.624, 3.249, 11.508], [-2.274, 8.447, 11.508], [-4.223, 4.548, 11.508], [2.924, 5.848, 11.508], [0.975, 1.949, 11.508], [-2.924, 3.898, 10.004], [-0.975, 7.797, 10.004], [-5.523, 5.198, 10.004], [-3.574, 9.096, 10.004], [-0.325, 2.599, 10.004], [1.624, 6.497, 10.004], [-1.3, 0.65, 10.017], [0.65, 4.548, 10.017], [-3.898, 1.949, 10.017], [-1.949, 5.848, 10.017], [-6.497, 3.249, 10.017], [-4.548, 7.147, 10.017], [-0.65, 5.198, 8.425], [1.3, 9.096, 8.425], [-3.249, 6.497, 8.425], [-1.3, 10.396, 8.425], [1.949, 3.898, 8.425], [3.898, 7.797, 8.425], [0.975, 1.949, 8.509], [2.924, 5.848, 8.509], [-1.624, 3.249, 8.509], [0.325, 7.147, 8.509], [-4.223, 4.548, 8.509], [-2.274, 8.447, 8.509], [1.624, 6.497, 7.176], [-0.325, 2.599, 7.176], [-0.975, 7.797, 7.176], [-2.924, 3.898, 7.176], [-3.574, 9.096, 7.176], [-5.523, 5.198, 7.176], [-4.548, 7.147, 7.062], [-2.599, 11.046, 7.062], [0.65, 4.548, 7.062], [2.599, 8.447, 7.062], [-1.949, 5.848, 7.062], [0.0, 9.746, 7.062]]}}, {"contact_thickness": "7 planes", "contact_strains": [0.0317, -0.0273], "area_A2": 75.99, "weight": 0.5, "values": {"electron_barrier_eV": -0.818, "hole_barrier_eV": 3.811, "work_function_of_slab_underside_eV": 3.135, "vacuum_level_change_on_adding_sheet_eV": 1.03, "rigid_work_of_separation_J_per_m2": 1.103, "spacing_between_outer_planes_A": 2.519}, "largest_force_eV_per_A": 0.034, "structure_from_learned_potential": {"cell_A": [[3.898, 7.797, 0.0], [-7.797, 3.898, 0.0], [0.0, 0.0, 31.439]], "symbols": ["Bi", "Br", "Bi", "O", "O", "Br", "Bi", "Br", "Bi", "O", "O", "Br", "Bi", "Br", "Bi", "O", "O", "Br", "Bi", "Br", "Bi", "O", "O", "Br", "Bi", "Br", "Bi", "O", "O", "Br", "Ti", "Ti", "Ti", "Ti", "Ti", "Ti", "N", "N", "N", "N", "N", "N", "Ti", "Ti", "Ti", "Ti", "Ti", "Ti", "N", "N", "N", "N", "N", "N", "Ti", "Ti", "Ti", "Ti", "Ti", "Ti", "N", "N", "N", "N", "N", "N", "Ti", "Ti", "Ti", "Ti", "Ti", "Ti", "N", "N", "N", "N", "N", "N", "Ti", "Ti", "Ti", "Ti", "Ti", "Ti", "N", "N", "N", "N", "N", "N", "Ti", "Ti", "Ti", "Ti", "Ti", "Ti", "N", "N", "N", "N", "N", "N", "Ti", "Ti", "Ti", "Ti", "Ti", "Ti", "N", "N", "N", "N", "N", "N"], "positions_A": [[-6.792, 11.672, 22.825], [-4.859, 13.646, 24.439], [-4.866, 13.697, 20.362], [-6.775, 13.635, 21.572], [-4.844, 11.691, 21.502], [-6.542, 12.033, 18.478], [-6.813, 15.596, 22.886], [-4.873, 17.563, 24.428], [-4.914, 17.551, 20.369], [-6.85, 17.556, 21.574], [-4.848, 15.638, 21.59], [-6.816, 15.594, 18.855], [-2.933, 7.827, 22.827], [-0.946, 9.735, 24.427], [-0.916, 9.744, 20.366], [-2.932, 9.735, 21.509], [-0.964, 7.797, 21.57], [-3.183, 7.459, 18.474], [-2.931, 11.695, 22.831], [-0.959, 13.636, 24.434], [-0.963, 13.597, 20.364], [-2.912, 13.646, 21.61], [-0.978, 11.653, 21.59], [-2.69, 11.286, 18.195], [-2.896, 15.6, 22.83], [-0.967, 17.536, 24.438], [-0.964, 17.544, 20.311], [-2.894, 17.555, 21.508], [-0.98, 15.599, 21.504], [-3.153, 16.013, 18.191], [1.921, 3.892, 15.84], [0.025, 0.004, 15.842], [-0.63, 5.142, 15.861], [-2.577, 1.327, 15.856], [-3.282, 6.458, 15.86], [-5.222, 2.653, 15.861], [-4.213, 4.582, 15.934], [-2.223, 8.535, 15.888], [0.975, 1.95, 15.891], [2.924, 5.849, 15.923], [-1.636, 3.218, 15.931], [0.278, 7.072, 15.888], [-3.572, 9.105, 14.593], [-5.525, 5.212, 14.56], [1.62, 6.49, 14.592], [-0.328, 2.585, 14.564], [-0.978, 7.797, 14.586], [-2.925, 3.898, 14.572], [-1.953, 5.843, 14.529], [0.004, 9.748, 14.527], [-4.538, 7.15, 14.514], [-2.599, 11.053, 14.487], [0.65, 4.537, 14.489], [2.589, 8.44, 14.511], [-5.198, 2.599, 13.002], [-3.249, 6.497, 13.002], [0.0, 0.0, 13.002], [1.949, 3.898, 13.002], [-2.599, 1.3, 13.002], [-0.65, 5.198, 13.002], [0.325, 7.147, 12.969], [-1.624, 3.249, 12.969], [-2.274, 8.447, 12.969], [-4.223, 4.548, 12.969], [2.924, 5.848, 12.969], [0.975, 1.949, 12.969], [-2.924, 3.898, 11.473], [-0.975, 7.797, 11.473], [-5.523, 5.198, 11.473], [-3.574, 9.096, 11.473], [-0.325, 2.599, 11.473], [1.624, 6.497, 11.473], [-1.3, 0.65, 11.475], [0.65, 4.548, 11.475], [-3.898, 1.949, 11.475], [-1.949, 5.848, 11.475], [-6.497, 3.249, 11.475], [-4.548, 7.147, 11.475], [-0.65, 5.198, 9.95], [1.3, 9.096, 9.95], [-3.249, 6.497, 9.95], [-1.3, 10.396, 9.95], [1.949, 3.898, 9.95], [3.898, 7.797, 9.95], [0.975, 1.949, 9.979], [2.924, 5.848, 9.979], [-1.624, 3.249, 9.979], [0.325, 7.147, 9.979], [-4.223, 4.548, 9.979], [-2.274, 8.447, 9.979], [1.624, 6.497, 8.378], [-0.325, 2.599, 8.378], [-0.975, 7.797, 8.378], [-2.924, 3.898, 8.378], [-3.574, 9.096, 8.378], [-5.523, 5.198, 8.378], [-4.548, 7.147, 8.451], [-2.599, 11.046, 8.451], [0.65, 4.548, 8.451], [2.599, 8.447, 8.451], [-1.949, 5.848, 8.451], [0.0, 9.746, 8.451], [0.0, 0.0, 7.139], [1.949, 3.898, 7.139], [-2.599, 1.3, 7.139], [-0.65, 5.198, 7.139], [-5.198, 2.599, 7.139], [-3.249, 6.497, 7.139], [-2.274, 8.447, 7.0], [-4.223, 4.548, 7.0], [2.924, 5.848, 7.0], [0.975, 1.949, 7.0], [0.325, 7.147, 7.0], [-1.624, 3.249, 7.0]]}, "structure_after_dft": {"cell_A": [[3.898, 7.797, 0.0], [-7.797, 3.898, 0.0], [0.0, 0.0, 31.439]], "symbols": ["Bi", "Br", "Bi", "O", "O", "Br", "Bi", "Br", "Bi", "O", "O", "Br", "Bi", "Br", "Bi", "O", "O", "Br", "Bi", "Br", "Bi", "O", "O", "Br", "Bi", "Br", "Bi", "O", "O", "Br", "Ti", "Ti", "Ti", "Ti", "Ti", "Ti", "N", "N", "N", "N", "N", "N", "Ti", "Ti", "Ti", "Ti", "Ti", "Ti", "N", "N", "N", "N", "N", "N", "Ti", "Ti", "Ti", "Ti", "Ti", "Ti", "N", "N", "N", "N", "N", "N", "Ti", "Ti", "Ti", "Ti", "Ti", "Ti", "N", "N", "N", "N", "N", "N", "Ti", "Ti", "Ti", "Ti", "Ti", "Ti", "N", "N", "N", "N", "N", "N", "Ti", "Ti", "Ti", "Ti", "Ti", "Ti", "N", "N", "N", "N", "N", "N", "Ti", "Ti", "Ti", "Ti", "Ti", "Ti", "N", "N", "N", "N", "N", "N"], "positions_A": [[-6.765, 11.717, 22.756], [-4.846, 13.69, 24.338], [-4.794, 13.705, 20.26], [-6.754, 13.665, 21.492], [-4.802, 11.726, 21.432], [-6.553, 12.032, 18.453], [-6.789, 15.625, 22.764], [-4.844, 17.588, 24.339], [-4.904, 17.599, 20.298], [-6.823, 17.586, 21.496], [-4.809, 15.662, 21.496], [-6.793, 15.628, 18.806], [-2.914, 7.841, 22.757], [-0.942, 9.76, 24.338], [-0.88, 9.757, 20.298], [-2.926, 9.748, 21.449], [-0.942, 7.83, 21.527], [-3.136, 7.51, 18.459], [-2.895, 11.716, 22.768], [-0.941, 13.662, 24.339], [-0.988, 13.647, 20.261], [-2.894, 13.677, 21.569], [-0.974, 11.688, 21.499], [-2.673, 11.326, 18.233], [-2.889, 15.64, 22.766], [-0.941, 17.578, 24.352], [-0.942, 17.573, 20.249], [-2.857, 17.606, 21.45], [-0.981, 15.626, 21.435], [-3.129, 15.992, 18.242], [1.91, 3.821, 15.908], [0.041, 0.077, 15.908], [-0.633, 5.169, 15.914], [-2.531, 1.432, 15.935], [-3.311, 6.374, 15.936], [-5.212, 2.629, 15.911], [-4.202, 4.597, 15.942], [-2.203, 8.582, 15.89], [0.976, 1.952, 15.931], [2.927, 5.853, 15.926], [-1.643, 3.202, 15.943], [0.257, 7.016, 15.894], [-3.585, 9.097, 14.628], [-5.52, 5.209, 14.532], [1.638, 6.499, 14.629], [-0.324, 2.591, 14.531], [-0.973, 7.798, 14.629], [-2.923, 3.901, 14.546], [-1.959, 5.846, 14.561], [0.012, 9.751, 14.56], [-4.53, 7.143, 14.554], [-2.598, 11.061, 14.545], [0.65, 4.536, 14.546], [2.583, 8.453, 14.554], [-5.198, 2.599, 13.052], [-3.249, 6.497, 13.052], [0.0, 0.0, 13.052], [1.949, 3.898, 13.052], [-2.599, 1.3, 13.052], [-0.65, 5.198, 13.052], [0.325, 7.147, 13.008], [-1.624, 3.249, 13.008], [-2.274, 8.447, 13.008], [-4.223, 4.548, 13.008], [2.924, 5.848, 13.008], [0.975, 1.949, 13.008], [-2.924, 3.898, 11.525], [-0.975, 7.797, 11.525], [-5.523, 5.198, 11.525], [-3.574, 9.096, 11.525], [-0.325, 2.599, 11.525], [1.624, 6.497, 11.525], [-1.3, 0.65, 11.527], [0.65, 4.548, 11.527], [-3.898, 1.949, 11.527], [-1.949, 5.848, 11.527], [-6.497, 3.249, 11.527], [-4.548, 7.147, 11.527], [-0.65, 5.198, 10.013], [1.3, 9.096, 10.013], [-3.249, 6.497, 10.013], [-1.3, 10.396, 10.013], [1.949, 3.898, 10.013], [3.898, 7.797, 10.013], [0.975, 1.949, 10.034], [2.924, 5.848, 10.034], [-1.624, 3.249, 10.034], [0.325, 7.147, 10.034], [-4.223, 4.548, 10.034], [-2.274, 8.447, 10.034], [1.624, 6.497, 8.451], [-0.325, 2.599, 8.451], [-0.975, 7.797, 8.451], [-2.924, 3.898, 8.451], [-3.574, 9.096, 8.451], [-5.523, 5.198, 8.451], [-4.548, 7.147, 8.515], [-2.599, 11.046, 8.515], [0.65, 4.548, 8.515], [2.599, 8.447, 8.515], [-1.949, 5.848, 8.515], [0.0, 9.746, 8.515], [0.0, 0.0, 7.182], [1.949, 3.898, 7.182], [-2.599, 1.3, 7.182], [-0.65, 5.198, 7.182], [-5.198, 2.599, 7.182], [-3.249, 6.497, 7.182], [-2.274, 8.447, 7.077], [-4.223, 4.548, 7.077], [2.924, 5.848, 7.077], [0.975, 1.949, 7.077], [0.325, 7.147, 7.077], [-1.624, 3.249, 7.077]]}}], "notes_on_the_results": {"notes": ["in the first cell, the atoms of the sheet's lowest plane lie from 2.33 to 2.88 Å over the contact's top plane, and the barriers are means over places that differ by up to 0.08 eV", "in the second cell, the atoms of the sheet's lowest plane lie from 2.31 to 2.89 Å over the contact's top plane, and the barriers are means over places that differ by up to 0.08 eV", "in the slab's own method the sheet's conduction edge lies at −0.64 eV from the Fermi level, so with 0.1 eV of smearing electrons enter that band and hold the Fermi level there; the electron barrier uses HSE06's edge with its spin–orbit shift, which lies at −0.18 eV from that one", "a negative electron barrier means that there is none, and its size is overstated, by up to 0.18 eV, since in the slab's own method, which has no spin–orbit coupling, that band begins to fill so much later", "a bond in the sheet has changed by over 10%, so the barriers only say where the free sheet's edges would lie"]}, "run_times": ["starting structure from the learned potential PET-MAD, 2 runs (102 to 114 atoms): 57 to 59 s each on 16 vCPUs (Intel Xeon).", "r²SCAN+rVV10 relaxation in our DFT code, 2 runs (102 to 114 atoms): 168 to 254 s each on 60 vCPUs (AMD EPYC).", "r²SCAN+rVV10 single point in our DFT code, 2 runs (102 to 114 atoms): 123 to 149 s each on 60 vCPUs (AMD EPYC).", "r²SCAN+rVV10 single points on the whole and its two parts in our DFT code, 2 runs (102 to 114 atoms): 97 to 145 s each on 60 vCPUs (AMD EPYC).", "HSE06 run on the free sheet of BiOBr for its spin–orbit shifts, without the coupling, started from r²SCAN, in our DFT code (6 atoms): 557 s on 16 vCPUs (Intel Xeon).", "HSE06 run on the free sheet of BiOBr for its spin–orbit shifts, with the coupling, started from r²SCAN, in our DFT code (6 atoms): 3,389 s on 16 vCPUs (Intel Xeon)."]}